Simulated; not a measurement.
{"formula": "Pb(OH)I", "space_group": "Pnma", "property": "point defect", "of": {"defect": "I vacancy"}, "method": {"name": "r²SCAN supercell at one k-point, searched from several starting structures in PBEsol, corrected for its size, and set against HSE06's band edges", "program": "VASP 6.6.1, with our DFT code for the band edges and the permittivity, and pydefect 0.10.1 for the correction", "known_error": "Seven anion vacancies' levels were 0.6 eV from measured ones on average; formation energies were 0.5 eV off for Schottky and Frenkel pairs, nearly all in halides, and a like calculation of neutral oxygen vacancies was 0.8 eV off."}, "notes": ["Charges from +3 to −1 were calculated, in a supercell of 64 atoms whose images lie 11.6 Å apart. There, at one mean-value k-point, away from Γ, VASP relaxed 14 defect structures with PBEsol, and then, with r²SCAN, the best at each charge that the defect held. A relaxation stops, often at its first step in the second functional, once it is predicted to gain under 4 meV more in the first or 8 meV in the second, and that gain is counted. One that runs out of steps may have up to 50 meV left. The size correction (after Kumagai and Oba) uses a static permittivity of 16 to 40 by axis.", "The remaining notes are on the crystal's structure and ground state.", "The gap in r²SCAN is typically 20 to 30% too narrow, by our tests.", "With spin–orbit coupling a gap in r²SCAN is usually too narrow, so it needn't be nearer the real one than the gap without."], "caution": "Some of these results are doubtful; see the notes after them.", "structure": {"cell": {"a": 7.913, "b": 4.233, "c": 10.558}, "sites": [["Pb", "4c", 0.1803, 0.25, 0.0794], ["O", "4c", 0.3858, 0.25, 0.4656], ["H", "4c", 0.3145, 0.25, 0.3911], ["I", "4c", 0.4483, 0.25, 0.819]], "relaxed_in": "r²SCAN", "starting_structure": "a calculated one from the Materials Project"}, "values": {"host_band_gap_eV": 3.68, "stable_charges": null, "transition_levels": [{"charges": "+1/0", "above_valence_band_eV": 2.81, "below_conduction_band_eV": 0.87, "kind": "electron localised at the defect"}, {"charges": "0/-1", "above_valence_band_eV": null, "below_conduction_band_eV": null}], "formation_energy_with_fermi_level_at_valence_band_top_eV": {"+1": -1.32, "0": 1.5, "-1": 4.66}, "formation_energy_with_fermi_level_in_mid_gap_eV": 0.52, "growth_for_these_energies": {"chemical_potentials_from_elements_at_0_K_eV": {"I": -1.06}, "in_equilibrium_with": ["I₂ gas at 1000 K and 1 bar", "solid Pb₃O₂(OH)I (structure by analogy)"]}, "opposite_growth": {"chemical_potentials_from_elements_at_0_K_eV": {"I": -0.92}, "in_equilibrium_with": ["H₂ gas at 1000 K and 1 bar", "solid Pb₃O₂(OH)I (structure by analogy)"], "adds_to_formation_energy_eV": 0.14}, "unpaired_electrons": {"+1": 0, "0": 1, "-1": 0}, "capture_of_a_carrier": {"charge_before": 0, "captures": "hole", "zero_phonon_line_eV": 2.81, "relaxation_energy_eV": 1.31, "mean_phonon_energy_meV": 21, "huang_rhys_factor": null, "classical_barrier_to_nonradiative_capture_eV": 0.43, "emission_peak_if_radiative_eV": 1.5, "emission_width_at_300_K_eV": 0.63}}, "ground_state": {"method": "r²SCAN", "program": "our DFT code", "energy_above_hull_meV_per_atom": 0, "magnetic_order": "none"}, "notes_on_the_results": {"notes": ["Aligned by the mean electrostatic potential, HSE06's valence-band top lies 0.34 eV below r²SCAN's, and its conduction-band bottom 0.11 eV above r²SCAN's, whose gap is 3.23 eV with the supercell's settings. These values leave out spin–orbit coupling, which narrows the ground state's gap by 0.61 eV. Unless it is said below, a deep level stays put while those edges move, so its depth changes by that edge's shift.", "At the level (+1/0) the electron is localised on a single Pb (one with 2 I and 3 O neighbours). Its energy is taken from the orbital that it fills, in the distorted cell with that orbital empty, since r²SCAN would spread it out, and moves with the conduction-band bottom from r²SCAN to HSE06. The level (0/−1) isn't settled, since if the localised electron comes out too deep, it comes out too near the conduction band. The crossing (+1/−1) doesn't depend on that, and lies 2.99 eV above the valence-band top.", "At a charge of +1, its 4 nearest H (at first 3.06 to 3.59 Å away) move by under 0.05 Å on average, its 3 nearest Pb (at first 3.46 Å away) move about 0.2 Å outwards, and its 2 nearest O (at first 3.72 Å away) move about 0.05 Å inwards. At a charge of −1, its 4 nearest H (at first 3.06 to 3.59 Å away) move about 0.1 Å outwards, its 3 nearest Pb (at first 3.46 Å away) move by up to 0.1 Å outwards and 0.7 Å inwards, and its 2 nearest O (at first 3.72 Å away) move by under 0.05 Å on average. At a charge of 0 the defect has the localised electron. 72% of its orbital is on one Pb. The Pb's 3 bonds to O, of 2.41 to 2.53 Å, change by between −0.08 and +0.87 Å, and its 2 bonds to I, of 3.30 to 3.44 Å, change by between −0.02 and +0.85 Å. The Pb moves 0.98 Å relative to those neighbours.", "By these energies the crystal can't form from H₂, I₂ and O₂ at 1000 K and 1 bar (−0.71 eV for H, −1.06 eV for I and −1.10 eV for O), so the growth that needs the least of those gases is taken, whether or not it is the best.", "At a charge of 0 the defect can capture a hole from the valence-band top, which frees 2.81 eV. The atoms then move, by 15.2 amu^½ Å in mass-weighted distance, and give 1.31 eV to phonons, so the emission peaks at 1.50 eV. Of that relaxation, 0.27 eV is the correction for the cell's size, mostly for the ions' polarisation beyond it. The motion and its forces are only those within the cell. By the forces that set off that motion, the phonons' mean energy is 21 meV, and so the Huang–Rhys factor is 64. That makes the band 0.39 eV wide at half its height in the cold, and 0.63 eV at 300 K. The two states' parabolas cross 0.43 eV up, which is the classical barrier to capture without light. Any error in HSE06's gap passes into these energies. Stiff modes rule the phonons' mean energy, and far softer ones the atoms' motion, so that Huang–Rhys factor can't be trusted. The hole is taken from its band's edge, though by this method it first traps itself in this crystal, by 0.36 eV, which would lower the zero-phonon line by as much. In our tests in GaN, this method's emission peaks were 0.15 to 0.9 eV too low.", "A separate search, for the crystal's doping limits, found this defect lower, with a formation energy at the valence-band top of 7.93 eV at a charge of −2, 11.08 eV at −3 and 13.43 eV at −4. So which charges are stable isn't settled, nor is any level or energy that this undercuts.", "These numbers aren't settled, and are only for information. The charges that came out stable are +1, 0 and −1. Counted from the valence-band top, the runs put the level (0/−1) at 3.16 eV.", "With the Fermi level less than 1.32 eV above the valence-band top its energy is below zero, so it would form until it had pushed the Fermi level back.", "The charge 0 is stable by only 0.17 eV, which is within this method's error, so it may not be stable at all. In such a compound of Pb, HSE06's gap may be too wide as well as too narrow, and the levels' depths err with it. The edges' error also passes into the formation energies of charged states, and of those with a shallow or localised carrier."]}, "run_times": {"this_property": ["Our DFT code, r²SCAN single point, 2 runs (16 atoms): 11 s (36 k-points) and 21 s (120 k-points) on 4 vCPUs (AMD EPYC).", "Our DFT code, HSE06 single point with band energies (16 atoms, 20 k-points, bands at 7 k-points): 1.8 min on 16 vCPUs (AMD EPYC).", "Our DFT code, r²SCAN single point with band energies (16 atoms, 72 k-points, bands at 4 k-points): 24 s on 4 vCPUs (Intel Xeon).", "Our DFT code, r²SCAN DFPT Γ-point phonons, permittivity and Born charges with their ground state (16 atoms, 36 k-points, further k-points of its own for the field's response): 91 s on 16 vCPUs (Intel Xeon).", "Our DFT code, r²SCAN DFPT Γ-point phonons with their ground state (16 atoms, 120 k-points): 77 s on 16 vCPUs (Intel Xeon).", "pydefect, finite-size charge corrections, 19 runs: 2 to 4 s each on 4 vCPUs, summing to 49 s.", "Its runs, timed or not, include those on the perfect crystal, and any on an element, but not those behind its hull of competing phases."]}}